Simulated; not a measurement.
{"formula": "PrP3O9·3H2O", "space_group": "P-6", "property": "surface energy and band edges", "of": {"face": "(2 0 -2 1)", "terminations": ["O, with H at 0.17 Å, H at 0.82 Å, O (out of O2H) at 0.98 Å, PO (out of P2O3) at 1.13 Å, O at 1.64 Å, 2 O (out of O3H) at 2.43 Å, O at 2.61 Å, H at 2.79 Å, PH at 2.94 Å, Pr (out of PrH) at 3.07 Å and O at 3.24 Å beneath it as cut", "H (out of PrH), with OH (out of O3H) at 0.71 Å, O at 0.86 Å, PO2 (out of P2O3) at 1.93 Å, OH (out of O2H) at 2.18 Å, O at 2.52 Å, PrH at 2.65 Å, PH at 2.82 Å and O3H at 3.33 Å beneath it as cut"]}, "method": {"name": "r²SCAN on a slab", "program": "our DFT code"}, "notes": ["The cut isn't flat, but goes round some atoms.", "The slab's two sides differ, so its energy and stress are their means, and any pair of numbers is in the order of the terminations.", "The slab is bare and stoichiometric. A learned potential (PET-OMat) chose its cut.", "The remaining notes are on the crystal's structure and ground state.", "Pr is calculated as trivalent, with its 4f electrons held in the core, so their moment and levels are left out. Its PAW file is pslibrary's, regenerated with an added f projector that was set by agreement with VASP.", "Pr's filled 4f level can really lie above the anions' bands, and narrow the gap greatly.", "The gap in r²SCAN is usually too narrow, unless a real 4f level lies inside it."], "caution": "Some of these results are doubtful; see the notes after them.", "values": {"mean_surface_energy_J_per_m2": null, "ionisation_energy_eV": null, "electron_affinity_eV": null}, "structure": {"cell": {"a": 6.672, "c": 6.137}, "sites": [["Pr", "1a", 0, 0, 0], ["H", "6l", 0.0402, 0.4929, 0.1242], ["P", "3k", 0.386, 0.279, 0.5], ["O", "3j", 0.0325, 0.3999, 0], ["O", "3k", 0.476, 0.0974, 0.5], ["O", "6l", 0.2668, 0.2617, 0.2905]], "relaxed_in": "r²SCAN", "starting_structure": "a calculated one from the Materials Project", "slab": {"atoms": 132, "thickness_A": 15.7, "surface_cell": {"a": 6.67, "b": 13.97, "gamma": 76.2}}}, "ground_state": {"method": "r²SCAN", "program": "our DFT code", "energy_above_hull_meV_per_atom": 30, "magnetic_order_without_4f_moments": "none"}, "notes_on_the_results": {"notes": ["As cut, the slab has an electric field inside, from a polar cut or from charge that passes between its sides, and it wasn't relaxed. Another termination of this face needn't have one. Such a field tilts a slab's levels, and makes its energy depend on its thickness. So its figures are unreliable, and none is given as a value.", "The cut breaks 5.5 Pr–O (2.51 Å) bonds per nm², besides 5.5 H···O (2.05 Å) hydrogen bonds, for the two new faces together."], "on_the_method": {"known_error": "None applies, since it gives no value."}}, "run_times": {"this_property": ["The learned potential PET-OMat, first guess at the structure, which DFT may not use (22 atoms): 18 s on 4 vCPUs (AMD EPYC).", "The learned potential PET-OMat, screening and relaxations of candidate slabs, 4 runs (at most 128 atoms): from 3.5 min (1 face) to 14 min (12 faces) on 16 vCPUs, summing to 26 min.", "Our DFT code, r²SCAN single point, 11 runs: from 8 s (22 atoms, 66 k-points) to 7.9 min (132 atoms, 36 k-points, cell with vacuum) on 16 vCPUs (AMD EPYC), summing to 21 min.", "Our DFT code, r²SCAN single point, 3 runs (22 atoms): from 10 s (54 k-points) to 24 s (60 k-points) on 4 vCPUs (AMD EPYC), summing to 54 s.", "Our DFT code, r²SCAN relaxation in a fixed cell, 2 runs (cell with vacuum): 71 s (110 atoms, 4 k-points, 9 steps) and 2.9 min (88 atoms, 6 k-points, 24 steps) on 16 vCPUs (AMD EPYC).", "Our DFT code, r²SCAN single point with band energies, 2 runs (22 atoms, bands at 1 k-point): 6 s (3×3×3 k-mesh) and 12 s (36 k-points) on 4 vCPUs (AMD EPYC).", "Our DFT code, HSE06 single point with band energies (22 atoms, 3×3×3 k-mesh, bands at 2 k-points): 38 s on 16 vCPUs (AMD EPYC).", "Together these used 14 vCPU-hours.", "These runs were for 4 cuts of its faces together."]}}